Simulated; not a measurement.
{"formula": "Ba3Tm4O9", "space_group": "R32", "property": "lattice thermal conductivity", "of": {"temperature_K": 300}, "method": {"name": "the phonons' Boltzmann equation with three-phonon, four-phonon and isotope scattering, and wave-like tunnelling between branches, on forces from r²SCAN", "program": "Our DFT code, phono3py 4.13 and FourPhonon 1.3, with our own scripts for the force constants", "known_error": "In our tests near 300 K, some in PBEsol, crystals that were too anharmonic for this method or had imaginary modes came out at 0.3 to 4 times the measured value."}, "notes": ["An element's sites are numbered in the order in which the structure lists them.", "Wavevectors q are in the reciprocal axes of the conventional cell.", "Our tests of these vibrations against measurement had no crystal with a partly filled 4f shell in the core.", "The remaining notes are on the crystal's structure and ground state.", "A real form can lie above another if it is made at high pressure or temperature. DFT can also misrank two forms, as r²SCAN puts rutile above anatase, and hcp Co above bcc.", "Tm is calculated as trivalent, with its 4f electrons held in the core, so their moment and levels are left out. Its PAW file is pslibrary's, regenerated with an added f projector that was set by agreement with VASP.", "Tm's empty 4f level may really lie below the conduction band, and narrow the gap.", "The gap in r²SCAN is usually too narrow, unless a real 4f level lies inside it."], "caution": "Some of these results are doubtful; see the notes after them.", "structure": {"cell": {"a": 6.012, "c": 24.972}, "sites": [["Ba", "3a", 0, 0, 0], ["Ba", "6c", 0, 0, 0.418], ["Tm", "6c", 0, 0, 0.1571], ["Tm", "6c", 0, 0, 0.2819], ["O", "9d", 0.5519, 0, 0], ["O", "18f", 0.0129, 0.4593, 0.4438]], "relaxed_in": "r²SCAN", "starting_structure": "a measured one from the Crystallography Open Database"}, "values": {"conductivity_W_per_m_K": null}, "ground_state": {"method": "r²SCAN", "program": "our DFT code", "energy_above_hull_meV_per_atom": 10, "magnetic_order_without_4f_moments": "none"}, "notes_on_the_results": {"notes": ["The conductivity isn't settled, since at 300 K the calculated widths of its phonons are on average 11.2% of their frequencies, and we trust this perturbation theory only up to 8%. The fitted force constants give no imaginary phonon.", "The solution itself came to 1.11 W/(m K), as a mean over directions. That and the figures below may be far off, and count as no values. In our tests, crystals that were too anharmonic mostly came out at 0.4 to 0.9 times their measured conductivities, but CuI at 4 times. The force constants were fitted to the forces in 86 randomly displaced supercells, with Born charges found by perturbation theory in our DFT code with r²SCAN.", "By direction, the solution came to 1.09 W/(m K) in the plane of a and b, and 1.16 along c.", "The heat capacity is 2.18 MJ/(m³ K). In displacements as large as classical thermal motion's, the cubic forces are 15% of the harmonic ones. The strongest bonds set that figure, which says little of a loosely held atom. Over all the modes, most of which carry little heat, the phonons' widths are on average 11.2% of their frequencies. Four-phonon collisions make 21% of the scattering of those that carry the heat.", "Half of the heat is carried by phonons below 49 cm⁻¹, and nine tenths below 309, in a spectrum that reaches 692. Half is carried by free paths of over 1.8 nm, in modes that hold 1.4% of the heat capacity. Half is carried by phonons that are faster than 2.2 km/s, and half by those that live longer than 1.2 ps. These medians follow whichever modes still carry the heat, so more scattering can raise them.", "By frequency, in steps of 50 cm⁻¹ from zero, the shares of the heat are 51, 14, 9, 4, 6, 5, 3, 2 and 1%, with 5% above 450. By branch, counted from the lowest at each wavevector, the first 6 carry 8, 24, 3, 20, 2 and 2%, and the other 42 together 40%.", "These are the 8 modes with the largest shares of the heat on this mesh of 441 wavevectors, each with its number of equivalent wavevectors, its frequency, speed and lifetime, and their joint share: branch 4 at q = (1/7, 0, 0), ×6, 46 cm⁻¹, 4.8 km/s, 5.8 ps, 11.9%; branch 2 at q = (1/7, 0, 0), ×6, 24 cm⁻¹, 2.4 km/s, 12 ps, 6.2%; branch 2 at q = (0, 0, 1/3), ×2, 11 cm⁻¹, 2.4 km/s, 72 ps, 5.3%; branch 1 at q = (0, 0, 1/3), ×2, 11 cm⁻¹, 2.4 km/s, 49 ps, 3.4%; branch 2 at q = (1/7, 0, 1/3), ×6, 27 cm⁻¹, 2.3 km/s, 8.0 ps, 3.3%; branch 4 at q = (0, 1/7, 1/3), ×6, 49 cm⁻¹, 4.2 km/s, 2.6 ps, 3.3%; branch 4 at q = (1/7, 0, 1/3), ×6, 47 cm⁻¹, 4.0 km/s, 2.4 ps, 2.9%; branch 2 at q = (0, 1/7, 1/3), ×6, 25 cm⁻¹, 2.3 km/s, 6.7 ps, 2.6%. The modes nearest Γ also stand for the longer waves that the mesh misses, so their shares, and those of the lowest frequencies, depend on the mesh. The four-phonon rates are sampled at random, so the lifetime and share of a mode that is scattered mostly that way can be far off.", "It would be 17% higher without four-phonon scattering, the same with one isotope of each element, and the same by relaxation times, which treat every collision as resisting the flow. Tunnelling between modes gives 54% of it, or 0.60 W/(m K), which is left out of the shares of the heat above. Our own correction for the longest sound waves, which phono3py's mesh samples poorly, gives 5% of the conductivity. In grains of 100 nm, whose walls scatter every phonon, it is 1.04 W/(m K), or 94% as much. That includes 0.60 W/(m K) of tunnelling, which was calculated again with the walls' scattering added to the modes' widths. Of the heat in those grains, tunnelling aside, half is carried below 67 cm⁻¹ and nine tenths below 331, and the lowest three branches carry 31%. With tunnelling, the conductivity within such a grain is 1.03 W/(m K) along a, 1.03 along b and 1.08 along c. Tunnelling isn't calculated again for the mean values without four-phonon scattering and with one isotope of each element, but is held at 0.60 W/(m K).", "By the fitted force constants, the lowest optical mode at Γ is 17 cm⁻¹, moving the atoms mostly along c, with 75% of its kinetic energy on Ba (75% on Ba1) and 18% on O (17% on O2); and the lowest mode of the waves that double the cell, at q = (0, 1/2, 1), is 8 cm⁻¹, moving the atoms mostly along c, with 94% of its kinetic energy on Ba (86% on Ba1). Under 40 cm⁻¹ the fit can be off by tens of cm⁻¹, and can hide a weak instability. A mode can be low because its atoms are heavy, so these shares needn't show which atom is held most loosely.", "At 300 K its phonons are strongly damped. Heat then also shifts their frequencies, which is left out, and can change the value by a third or more. The 4f levels of Tm, which scatter phonons and hold heat in a real crystal, are left out.", "A separate calculation of its harmonic spectrum, by frozen waves, found no imaginary mode at its own wavevectors.", "The remaining notes are on the crystal's structure and ground state.", "The crystal's relaxation began in space group R3 with 16 atoms in the primitive cell, and ended within 0.03 Å of the higher symmetry of space group R32.", "The crystal lies 10 meV per atom above another structure of this formula, one from our own calculations in space group R3."]}, "run_times": {"this_property": ["Drawing of randomly displaced supercells: 3 s on 4 vCPUs (AMD EPYC).", "Our DFT code, r²SCAN single point, 70 runs: from 9 s (64 atoms, 4 k-points) to 25 s (80 atoms, 2×2×2 k-mesh) on 16 vCPUs (AMD EPYC), summing to 16 min.", "Our DFT code, r²SCAN single point, 20 runs: from 13 s (64 atoms, 2 k-points) to 28 s (80 atoms, 2 k-points) on 4 vCPUs (AMD EPYC), summing to 6.3 min.", "Our DFT code, r²SCAN DFPT permittivity and Born charges with their ground state (16 atoms, 49 k-points, 64-point k-mesh for the field's response in a reduced basis): 2.3 min on 16 vCPUs (AMD EPYC).", "phono3py and FourPhonon, phonon Boltzmann transport with three-phonon scattering and randomly sampled four-phonon processes, after a fit of force constants to given forces (16 atoms, 441 three-phonon q-points): 4.5 min on 16 vCPUs (AMD EPYC).", "Together these used 6.4 vCPU-hours."]}}